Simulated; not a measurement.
{"defect": "a vacancy of O", "passivant": "2 F", "place": "1.0 Å into the amorphous HfO₂ from interface 1, amorphous In₂O₃ under amorphous HfO₂", "stack": "amorphous HfO₂ on amorphous In₂O₃", "series": ["the passivants of one O vacancy (at O68, a vacancy of O) in a stack of amorphous HfO₂ on amorphous In₂O₃, by the passivant", "2 F at the O vacancy of amorphous HfO₂ in a stack of amorphous HfO₂ on amorphous In₂O₃, by its depth at interface 1, amorphous In₂O₃ under amorphous HfO₂"], "model": "The clean cell has 250 atoms and is 11.0 × 11.0 Å in the plane. It repeats 14 Å of amorphous In₂O₃ and 12 Å of amorphous HfO₂, with no vacuum. The periodic stack has 14 Å of amorphous In₂O₃ and 12 Å of amorphous HfO₂, with two abrupt interfaces and no hydrogen. Both glasses were melted and quenched together, with walls to keep their cations from mixing, on the learned potential NEP89, and then annealed on the learned potential PET-MAD, while a restraint kept the layers from polarising along the normal. This one was chosen from 8 that r²SCAN relaxed, by their energies, gaps, built-in fields and odd coordinations. r²SCAN aged it by keeping whichever of 420 local disturbances lowered it without ordering the glass further, and relaxed its atoms and its period at a fixed area. It is one model of many possible local structures.", "method": "Plane-wave PAW DFT in our DFT code, with waves that fade out about a cutoff of 510 eV and end at 561, the one k-point (¼, ¼, ¼) and 0.01 eV of Gaussian smearing. The meta-GGA r²SCAN and the screened hybrid HSE06 each relaxed all the atoms, at a fixed lattice. The learned potential PET-MAD, which knows no charge, relaxed 40 starts of the bare defect and 60 with the passivant, and proposed their forms. Rough neutral single points, and then the relaxed states' orbitals, suggested which charges could be stable with the Fermi level between about -0.3 and 3.6 eV on HSE06's scale below. No charge past ±4 was tried, nor past ±2 in a cell that differs from the clean one only by an O atom or an added H. r²SCAN relaxed the likeliest forms, and any that were built by rule, with the charge +2 or 0 when bare and +2, +1 or 0 with the passivant. In each charge that the bare defect or the passivated one held, it also relaxed any new form among the lowest two that another learned potential found from those forms and 32 or more distortions. For the bare and the passivated defect that search had two rounds, whose starts and forms are counted together, repeats included. The second had more and other distortions, and handed up to twice as many forms to r²SCAN. HSE06 relaxed the lowest of them, and further starts. Each charge's lowest state was then solved again with a free spin and a search for lower electronic states. A charge counts only if it stays at the defect, and its periodic images are removed by this study's own solution of Komsa and Pasquarello's model for layered dielectrics. The single points are only of the charges that HSE06 holds. So small a cell can't show a shallow level. A layer's band edges are calculated apart, in the same functional on a k-mesh, and lined up by the potential at its inner atoms. They are the bulk material's, and lack a thin layer's confinement, though a monolayer's are those of the lone sheet. A crystal's have r²SCAN's shift from spin–orbit coupling, which nothing else has, and a glass's lie in the tails of its bands. No energy has vibrations or temperature.", "known_errors": "Against 10 measured activation energies of H₂'s reaction with dangling bonds and of the H's loss, with zero-point terms, HSE06 was 0.35 eV off on average (16% of their size). That missed our marks, but beat predicting no change between like cases. The others' mean misses were: HISS 0.36 eV (17%), r²SCAN 0.39 eV (18%). At the Si and Ge of a channel, its barriers counted from H₂ in the gas were on average 0.33 eV too low (21%), and its energies to free an H atom 0.48 eV too high (18%). Some of the measured barriers count from H₂ dissolved in the oxide, which could move that first error by 0.1 eV (6%) either way. Those are all in Si, SiGe, SiC or SiO₂, and no other material's, passivant's or step's energy was checked. r²SCAN's anharmonic X–H stretches were on average 2.6% from 12 measured ones, some of them on free surfaces. That failed our check, as it did no better between like cases than predicting no change. Against 10 measured levels of dangling bonds at Si and SiC under SiO₂, HSE06 was 0.58 eV off on average (28% of the gap). That failed our check, as it did no better between like cases than predicting no change. On Si its +1/0 levels were on average 0.31 eV too low (28%), and its 0/−1 levels 0.13 eV too high (12%). On SiC those of a C adatom over a second-layer C, which may not be the measured centre, were 2.01 eV too high (62%). Against 46 measured levels of main-group defects in bulk crystals, placed in the middle of such stacks' channels, HSE06 gave a value for 43, and was 0.13 eV off on average (7% of the gap). That missed our marks, but beat predicting no change between like cases. Against 24 measured levels of transition metals placed likewise, HSE06 was 0.18 eV off on average (13% of the gap). That passed our check. Against 9 measured levels in insulators, which are less surely assigned, HSE06 gave a value for 7, and was 0.54 eV off on average (8% of the insulator's calculated gap), mostly too low. That missed our marks, but beat predicting no change between like cases. Against 36 measured valence offsets at insulators, HSE06 was 0.73 eV off on average (36% of their size), mostly too low. That missed our marks, but beat predicting no change between like cases. HSE06's isotropic hyperfine couplings were a median of 22% from 9 measured ones. That missed our marks, but beat predicting no change between like cases. A 4×4 k-mesh moved r²SCAN's formation energies of seven defects by up to 0.03 eV (about 1%) in a stack on Si that is 12 Å wide, and a Si vacancy's by 0.18 eV (about 5%) in one of 11 Å. The search for forms had one round unless the method says two, and it can miss a lower one, above all in a glass. After one round, a harder search put some charge over 0.1 eV lower in r²SCAN in 18 of 70 random defects, by 0.55 eV on average (19% of those formation energies) and up to 1.3. After two, a third round did so in 8 of 50 others, by 0.47 eV on average (23% of those formation energies) and up to 1.0. A state with fewer than two unpaired electrons had our DFT code's light search for lower electronic states, and its standard one lowered none of 180 such states. In 139 defects, VASP's r²SCAN levels on the same structures differed by 0.02 eV on average (0.8% of the first layer's HSE06 gap). In 73 cases drawn at random, a wider search from another seed found a passivated form over 0.1 eV lower in r²SCAN for 21, by up to 3.44 eV (74% of its binding energy). In 69 cases, VASP's r²SCAN binding energy on the same structures differed by 0.03 eV on average (0.5%).", "notes": ["The lone interstitial: In HSE06's charge −1 it brings the new bonds In13–O174, Hf133–F251, Hf136–F251 and Hf140–F251.", "Bare: No vacancy was annealed. An ionic glass can close up around an ionised one, so charge +2 may reach lower forms, which would raise its levels. In two bulk cells of amorphous IGZO, anneals gained 0.5 to 0.9 eV, though much of that may have been the glass's own ageing.", "Bare: The defect may have further levels in its own layer's wider gap, since a charge whose orbital lies in the bands of amorphous In₂O₃ can't be kept on it here.", "Bare: At a level outside the gap of amorphous In₂O₃, one of the two charges would in time give its carrier to those bands. It stays at the defect here, since this thin cell's gap is wider or its own atoms hold it.", "With the passivant: In charge 0 the atoms ended in different forms in HSE06 and r²SCAN, so part of their difference is one of structure.", "With the passivant: Other charges were tried only in r²SCAN, which gave none that HSE06 took up. This cell can't show a shallow level.", "With the passivant: The defect may have further levels in its own layer's wider gap, since a charge whose orbital lies in the bands of amorphous In₂O₃ can't be kept on it here.", "Bare: In a separate study of the same states, a cell of twice the area moved HSE06's level +2/+1 by -0.30 eV (15% of the gap). So the levels aren't converged to better than that."], "conventions": "Edges, levels and orbitals count from each functional's own valence edge of amorphous In₂O₃, where that layer comes nearest to the bare defect, though a lone interstitial inside that layer counts from the edge at its own place. A built-in field makes that edge vary with depth, which moves any energy that changes the charge. A binding energy is what it takes to remove the passivant, and a reaction energy is negative where passivation gives energy off. An energy at an edge or at mid-gap has the Fermi level there in amorphous In₂O₃, and each defect in its lowest held charge. Atoms keep their numbers in the clean stack, added ones follow those, and z runs across the layers. Each near atom is at its periodic image nearest the defect, so a bond may cross the cell's edge. An IAO charge is an atom's charge in our DFT code's intrinsic atomic orbitals.", "band_edges_eV": {"HSE06": {"amorphous In₂O₃": {"valence": 0.0, "conduction": 2.04}, "amorphous HfO₂": {"valence": -0.29, "conduction": 5.26}}, "HISS": {"amorphous In₂O₃": {"valence": 0.0, "conduction": 2.96}, "amorphous HfO₂": {"valence": -0.31, "conduction": 6.04}}, "TASK": {"amorphous In₂O₃": {"valence": 0.0, "conduction": 2.02}, "amorphous HfO₂": {"valence": -0.29, "conduction": 5.02}}, "r²SCAN": {"amorphous In₂O₃": {"valence": 0.0, "conduction": 1.12}, "amorphous HfO₂": {"valence": -0.29, "conduction": 4.16}}}, "binding_energy_eV": {"against 2 free F atoms": {"with both in charge 0": {"HSE06": 10.59, "HISS": 11.21}, "at the valence edge": {"HSE06": 4.59, "HISS": 4.01, "r²SCAN": 6.75}, "at mid-gap": {"HSE06": 6.63, "HISS": 6.97, "r²SCAN": 7.88}, "at the conduction edge": {"HSE06": 8.66, "HISS": 9.93, "r²SCAN": 9.0}}, "against 2 separate atoms of interstitial F, as found at one place 5.1 Å into the amorphous HfO₂": {"at the valence edge, where HSE06 gives that the charge −1": {"HSE06": 3.54, "r²SCAN": 3.54}, "at mid-gap, where HSE06 gives that the charge −1": {"HSE06": 3.54, "r²SCAN": 3.54}, "at the conduction edge, where HSE06 gives that the charge −1": {"HSE06": 3.54, "r²SCAN": 3.54}}}, "reaction_energy_at_mid-gap_eV": {"exchanging atoms with F₂ molecules": {"HSE06": -5.07, "HISS": -5.68, "r²SCAN": -6.17}}, "effect on the gap of amorphous In₂O₃": {"bare, it has the charge +2 across the gap, as a fixed charge or an ionised donor; with the passivant, it is neutral across the gap": ["HSE06", "HISS", "r²SCAN"]}, "lowest_held_charges_as_the_Fermi_level_rises_through_that_gap": {"bare": {"HSE06": ["+2"], "HISS": ["+2"], "TASK": ["+2"], "r²SCAN": ["+2"]}, "passivated": {"HSE06": ["0"], "HISS": ["0"], "r²SCAN": ["0"]}}, "charge_transition_levels_eV": {"bare": {"+2/0": {"HSE06": 3.0, "HISS": 3.6, "TASK": 2.44}, "+1/0, which are never the lowest together in HSE06": {"HSE06": 2.88, "HISS": 3.52, "TASK": 2.04}}, "passivated": "No deep level was found."}, "agreement_of_the_functionals": {"spread_of_the_binding_energy_at_mid-gap": "1.25 eV, or 19% of HSE06's binding energy", "all_give_the_reaction_with_the_elements_one_sign": true, "all_give_one_effect_on_the_gap": true}, "bare_at_mid-gap_in_HSE06": [{"charge": "+2", "net_spin_moment_mu_B": 0, "atoms": [{"atom": "Hf153", "bonds_angstrom": {"O177": 2.023, "O106": 2.063, "O116": 2.069, "O206": 2.083, "O60": 2.118, "O231": 2.132}, "iao_charge": 1.53, "iao_charge_in_the_clean_stack": 1.55}, {"atom": "Hf166", "bonds_angstrom": {"O129": 2.005, "O177": 2.013, "O183": 2.039, "O174": 2.072, "O204": 2.139, "O98": 2.271}, "iao_charge": 1.48, "iao_charge_in_the_clean_stack": 1.5}, {"atom": "In24", "bonds_angstrom": {"O107": 2.044, "O202": 2.088, "O84": 2.116, "O61": 2.206, "O174": 2.334}, "iao_charge": 1.19, "iao_charge_in_the_clean_stack": 1.22}, {"atom": "Hf145", "bonds_angstrom": {"O207": 1.896, "O191": 2.018, "O204": 2.064, "O224": 2.177, "O231": 2.183}, "iao_charge": 1.59, "iao_charge_in_the_clean_stack": 1.61}, {"atom": "In2", "bonds_angstrom": {"O54": 2.092, "O67": 2.128, "O223": 2.159, "O73": 2.229, "O216": 2.358, "O122": 2.362}, "iao_charge": 1.26, "iao_charge_in_the_clean_stack": 1.25}, {"atom": "O79", "bonds_angstrom": {"In8": 2.086, "In48": 2.121, "In4": 2.154}, "bond_angles_degrees": [98.6, 103.4, 129.7], "iao_charge": -0.81, "iao_charge_in_the_clean_stack": -0.79}, {"atom": "In8", "bonds_angstrom": {"O79": 2.086, "O57": 2.089, "O112": 2.151, "O64": 2.263, "O96": 2.292}, "iao_charge": 1.24, "iao_charge_in_the_clean_stack": 1.21}, {"atom": "O115", "bonds_angstrom": {"In18": 2.152, "In7": 2.197, "In1": 2.197}, "bond_angles_degrees": [99.4, 112.3, 134.3], "iao_charge": -0.81, "iao_charge_in_the_clean_stack": -0.81}], "distances_across_the_defect_angstrom": {"Hf153–Hf166": 3.49, "Hf166–In24": 3.76, "Hf153–Hf145": 3.81, "Hf166–Hf145": 3.98, "Hf153–In24": 4.46, "In24–Hf145": 4.49}, "new_bonds_angstrom": {"In2–O216": 2.36, "In8–O64": 2.26, "In13–O174": 2.41, "In17–O57": 2.35, "In38–O225": 2.28, "In48–O122": 2.35}, "broken_bonds_angstrom": {"In2–O79": 3.01, "In8–O115": 2.65, "In8–O239": 3.22, "In46–O225": 3.4, "O129–Hf147": 3.24, "Hf166–O197": 3.01}, "largest_move_of_a_host_atom_angstrom": {"within 5 Å": 0.63, "beyond": 0.81}, "included_correction_for_periodic_images_eV": 0.08}], "passivated_in_HSE06": [{"charge": "0", "net_spin_moment_mu_B": 0, "atoms": [{"atom": "F251", "bonds_angstrom": {"Hf153": 2.145, "Hf166": 2.238, "Hf145": 2.672}, "bond_angles_degrees": [100.1, 100.1, 101.2], "iao_charge": -0.49}, {"atom": "F252", "bonds_angstrom": {"In24": 2.186, "Hf145": 2.21, "Hf139": 2.349}, "bond_angles_degrees": [102.8, 110.9, 139.1], "iao_charge": -0.5}, {"atom": "Hf153", "bonds_angstrom": {"O177": 2.044, "O116": 2.058, "O206": 2.086, "O106": 2.135, "F251": 2.145, "O60": 2.174, "O231": 2.177}, "iao_charge": 1.54, "iao_charge_in_the_clean_stack": 1.55}, {"atom": "Hf166", "bonds_angstrom": {"O177": 2.04, "O129": 2.059, "O174": 2.078, "O183": 2.089, "O204": 2.173, "O98": 2.197, "F251": 2.238}, "iao_charge": 1.52, "iao_charge_in_the_clean_stack": 1.5}, {"atom": "In24", "bonds_angstrom": {"O107": 2.06, "O202": 2.088, "O84": 2.127, "F252": 2.186, "O61": 2.193}, "iao_charge": 1.27, "iao_charge_in_the_clean_stack": 1.22}, {"atom": "Hf145", "bonds_angstrom": {"O207": 1.954, "O204": 2.054, "O191": 2.061, "O224": 2.176, "F252": 2.21, "O231": 2.274, "F251": 2.672}, "iao_charge": 1.65, "iao_charge_in_the_clean_stack": 1.61}, {"atom": "In13", "bonds_angstrom": {"O60": 2.064, "O84": 2.088, "O185": 2.093, "O56": 2.095, "O174": 2.165}, "iao_charge": 1.19, "iao_charge_in_the_clean_stack": 1.19}, {"atom": "O90", "bonds_angstrom": {"In38": 2.089, "In1": 2.109, "Hf146": 2.207}, "bond_angles_degrees": [103.3, 106.7, 107.5], "iao_charge": -0.83, "iao_charge_in_the_clean_stack": -0.81}], "distances_across_the_defect_angstrom": {"Hf153–Hf166": 3.36, "Hf153–Hf145": 3.74, "Hf166–Hf145": 3.77, "Hf166–In24": 3.99, "In24–Hf145": 4.12, "Hf153–In24": 4.38}, "new_bonds_angstrom": {"In13–O174": 2.16, "In24–F252": 2.19, "Hf139–F252": 2.35, "Hf145–F251": 2.67, "Hf145–F252": 2.21, "Hf153–F251": 2.14, "Hf166–F251": 2.24}, "broken_bonds_angstrom": {"In13–O90": 3.03, "In24–O174": 3.01, "O129–Hf147": 3.19, "Hf166–O197": 3.02}, "largest_move_of_a_host_atom_angstrom": {"within 5 Å": 0.73, "beyond": 0.27}, "included_correction_for_periodic_images_eV": 0.0, "near_atoms_angstrom": {"F251": [0.78, 0.39, 0.23], "F252": [-1.2, -0.7, -0.49], "Hf145": [-1.68, 0.56, 1.26], "In24": [0.41, -0.95, -1.95], "O204": [-0.26, -0.4, 2.4], "O202": [0.21, 1.07, -2.43], "Hf166": [1.78, -0.84, 1.81], "O231": [-0.52, 2.52, 1.31], "Hf153": [1.57, 2.33, 0.71], "O197": [-0.42, -2.76, 1.04], "O174": [2.47, -1.78, 0.08], "O191": [-3.09, 1.05, -0.17], "O107": [-0.57, -2.75, -1.79], "O60": [2.83, 1.56, -0.88], "O177": [2.72, 0.96, 1.7], "O224": [-2.83, -1.28, 1.28], "Hf139": [-1.97, -2.89, -0.18], "O116": [0.73, 3.41, -0.82], "O84": [2.39, -0.92, -2.72], "In13": [3.58, -0.35, -1.1], "O207": [-2.82, 1.13, 2.74], "O183": [1.52, -2.61, 2.89], "O237": [-3.43, -1.99, -1.38], "O61": [0.1, -1.13, -4.11], "O98": [1.73, -0.37, 3.95], "In38": [-3.34, 2.05, -1.92], "In31": [-4.35, -0.66, -0.13], "O206": [1.58, 3.26, 2.58], "O129": [3.68, -1.19, 2.51], "O106": [3.25, 3.64, 0.74], "O56": [4.97, 0.46, 0.25], "O185": [4.67, -2.05, -1.65], "Hf146": [4.72, 2.55, -0.34], "O90": [-5.38, 1.63, -2.13], "In1": [4.91, 2.72, -3.79]}}], "higher_forms_with_the_passivant": {"charge 0": {"HSE06": [{"eV_higher": 0.04, "net_spin_moment_mu_B": 0, "new_bonds_angstrom": {"In13–O174": 2.23, "Hf145–F251": 2.42, "Hf150–F252": 2.11, "Hf153–F251": 2.33, "Hf157–F252": 2.35, "Hf162–O219": 2.64, "Hf166–F251": 2.3}, "broken_bonds_angstrom": {"In13–O90": 2.87, "Hf157–O181": 3.32}}], "r²SCAN": [{"eV_higher": 0.05, "net_spin_moment_mu_B": 0, "new_bonds_angstrom": {"In13–O174": 2.27, "In24–F252": 2.24, "Hf139–F252": 2.3, "Hf145–F251": 2.49, "Hf145–F252": 2.23, "Hf153–F251": 2.12, "Hf166–F251": 2.23}, "broken_bonds_angstrom": {"In13–O90": 2.71}}]}}, "charges_tried_and_not_held_with_the_passivant": {"r²SCAN": {"+2": "a hole lay in the stack's own filled states, wholly or in part", "+1": "the charge or a change of bonds went elsewhere in the stack"}}, "run_times": ["r²SCAN relaxation in our DFT code, 29 runs (249 to 251 atoms): 114 to 1,783 s each on 16 vCPUs (AMD EPYC, Intel Xeon).", "search of the defect's forms with the learned potential PET-MAD, 6 runs (249 to 251 atoms): 162 to 449 s each on 16 vCPUs (AMD EPYC, Intel Xeon).", "r²SCAN single point with a search for lower states in our DFT code, 4 runs (249 to 251 atoms): 163 to 562 s each on 32 vCPUs (AMD EPYC, Intel Xeon).", "r²SCAN rough single points on the proposed forms in our DFT code, 12 runs (249 to 251 atoms): 98 to 358 s each on 16 vCPUs (AMD EPYC, Intel Xeon).", "relaxations with a learned potential, and not DFT, 6 runs (249 to 251 atoms): 7 to 10 s each on one shared H100.", "HSE06 relaxation in our DFT code, 5 runs (249 to 251 atoms): 19 to 53 s each on one H200.", "HSE06 single point with a search for lower states in our DFT code, 5 runs (249 to 251 atoms): 54 to 114 s each on one H200.", "HISS single point with a search for lower states in our DFT code, 4 runs (249 to 250 atoms): 72 to 132 s each on one H200.", "TASK single point with a search for lower states in our DFT code, 4 runs (249 to 250 atoms): 154 to 614 s each on 32 vCPUs (AMD EPYC, Intel Xeon).", "HSE06 relaxation in our DFT code, 2 runs (251 atoms): 26 to 28 s each on one H100.", "HSE06 single point with a search for lower states in our DFT code (251 atoms): 73 s on one H100.", "HISS single point with a search for lower states in our DFT code (251 atoms): 84 s on one H100.", "r²SCAN relaxation in our DFT code (250 atoms): 15 s on one H100."]}